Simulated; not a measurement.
{"material": "Sr2Cu6P5", "space_group": "I4/mmm (139)", "method": "Plane-wave PAW DFT in our DFT code, on a perfect, fully ordered crystal, which may really be disordered, or stable only at another pressure or temperature. The main method, r²SCAN, relaxed it at 0 K within its space group, and searched its primitive cell for a lower electronic or magnetic state. Its Fermi surface is in r²SCAN, PBEsol, LAK (the meta-GGA of Lebeda, Aschebrock and Kümmel), HSE06 and r²SCAN with spin–orbit coupling, all from that structure and any moments, with no further search. Spin–orbit coupling is left out unless it's named. The interpolated bands were cut into sheets at a row of energies, for a thermal mean at 295 K, and Chambers's formula was summed over the electrons' semiclassical orbits on them, without magnetic breakdown. Except in any section on phonons, the scattering isn't calculated. Every state is assumed to have either the same mean free path λ or the same relaxation time, whose size then cancels from the weak-field Hall coefficient. In r²SCAN, PBEsol and r²SCAN with spin–orbit coupling the sheets are the program's coarser ones, since the run with the usual ones failed. The Hall tensors for assumed scattering in r²SCAN, PBEsol and r²SCAN with spin–orbit coupling, at 295 K, and any bands' parts of them, come instead from further runs, in which our own code summed the weak-field limit of Chambers's formula over the sheets' triangles, with no orbits. Those sheets were cut at the usual accuracy, though in r²SCAN, PBEsol and r²SCAN with spin–orbit coupling without the program's optional refinement.", "definitions": "The Hall tensor R is that of E = (R B) × J, and is negative for electrons. Its mean is a third of its trace. The Hall density is 1/|eR|, from that mean, and counts the carriers only for a single round pocket. ρλ is the resistivity times an equal path, and its mean is that of the mean conductivity. The Hall mobility is the size of the mean R over the mean resistivity, so in an anisotropic metal it mixes directions. It's left out where the anisotropy is extreme, or puts it above the mobility for every choice of axes. The ballistic conductance is per area of the named plane. x lies along a, y in the plane of a and b, and z at right angles to both.", "tests": "Our tests, as shares of a Hall tensor's largest component (or of 0.5e-10 m³/C, if that is more), for assumed scattering: in the main method, finer meshes and sheets moved about 4,000 metals' tensors at 0 K by a median 0.3%, about one in 100 by over 10%, and the worst by 56%. Our own sum over the triangles stands in for the orbits where the usual sheets failed, where ρλ differs over tenfold between directions, or where the tensors at 0 and 295 K lie very far apart. In PBEsol, VASP with BoltzTraP2 repeated 131 cells of up to 8 atoms within a median 2.5% for equal paths and 5% for equal times, though a tenth were over about 20% off, and the worst 73%. The finer settings moved the mean transverse magnetoresistance at 100 T nm by a median 0.3% of itself and up to 20%, where it's over 0.001%. HSE06's k-mesh is twice as coarse as the others', and neither it nor the phonons' meshes were tested.", "lab_check": "Our Hall coefficients missed their lab check, which was fixed beforehand for equal paths. In 15 nonmagnetic compounds at room temperature, two of them silicides and none an aluminide, the main method's differed from the measured ones by a median 59%, with one sign wrong, and 5 of 14 elements' signs were wrong too. For equal times the compounds' differed by 57%, with no sign wrong. With the phonons' own scattering they differed by 39%, with no sign wrong, in the 14 that gave a value. Most of the measurements are of films or were read off figures, and three doubtful ones were left out. Other studies of three of our worst misses, which we looked for only afterwards, differ from those used by up to tenfold and lie nearer to ours, so these figures may overstate our errors up to twofold.", "doubts": ["Some of these results are doubtful; see the notes after them."], "with_the_phonons'_scattering": "Its phonons weren't calculated, so its stability is unchecked too.", "Hall_coefficient_at_295_K_for_assumed_scattering_1e-10_m3_C": {"r²SCAN": {"equal_mean_free_paths": {"field along a": 16.3, "field along c": 2.35, "mean": 11.7}, "equal_relaxation_times": {"field along a": 9.63, "field along c": 1.93, "mean": 7.07}}, "PBEsol": {"equal_mean_free_paths": {"field along a": 11.3, "field along c": 0.61, "mean": 7.74}, "equal_relaxation_times": {"field along a": 8.44, "field along c": -0.868, "mean": 5.34}}, "LAK": {"equal_mean_free_paths": {"field along a": 18.1, "field along c": 8.72, "mean": 15.0}, "equal_relaxation_times": {"field along a": 9.61, "field along c": 4.74, "mean": 7.99}}, "HSE06": {"equal_mean_free_paths": {"field along a": 20.7, "field along c": 9.67, "mean": 17.0}, "equal_relaxation_times": {"field along a": 8.98, "field along c": 5.14, "mean": 7.7}}, "r²SCAN with spin–orbit coupling": {"equal_mean_free_paths": {"field along a": 16.1, "field along c": 2.35, "mean": 11.5}, "equal_relaxation_times": {"field along a": 9.48, "field along c": 1.96, "mean": 6.97}}}, "its_mean_for_equal_paths": {"sign": "All 5 methods with a value have it positive, though they share that assumption.", "range_across_methods_1e-10_m3_C": 9.26, "as_percent_of_their_mean_size": 74.0}, "from_that_mean": {"r²SCAN": {"sign": "as of holes", "Hall_density_1e22_per_cm3": 0.535, "Hall_density_per_atom": 0.0846, "Hall_mobility_for_each_nm_of_path_cm2_V_s": 3.81}, "PBEsol": {"sign": "as of holes", "Hall_density_1e22_per_cm3": 0.807, "Hall_density_per_atom": 0.127, "Hall_mobility_for_each_nm_of_path_cm2_V_s": 2.81}, "LAK": {"sign": "as of holes", "Hall_density_1e22_per_cm3": 0.417, "Hall_density_per_atom": 0.0658, "Hall_mobility_for_each_nm_of_path_cm2_V_s": 4.44}, "HSE06": {"sign": "as of holes", "Hall_density_1e22_per_cm3": 0.367, "Hall_density_per_atom": 0.058, "Hall_mobility_for_each_nm_of_path_cm2_V_s": 4.93}, "r²SCAN with spin–orbit coupling": {"sign": "as of holes", "Hall_density_1e22_per_cm3": 0.541, "Hall_density_per_atom": 0.0854, "Hall_mobility_for_each_nm_of_path_cm2_V_s": 3.74}}, "by_band_in_r²SCAN_for_equal_paths": {"about": "The bands near the Fermi level, upwards in energy, but for those with next to no part. Two that a screw axis sticks together on a face of the zone count as one.", "bands": [{"percent_of_the_conductivity": 0.3, "part_of_the_mean_Hall_coefficient_1e-10_m3_C": 0.505}, {"percent_of_the_conductivity": 15.3, "part_of_the_mean_Hall_coefficient_1e-10_m3_C": 10.1}, {"percent_of_the_conductivity": 38.6, "part_of_the_mean_Hall_coefficient_1e-10_m3_C": 0.618}, {"percent_of_the_conductivity": 45.8, "part_of_the_mean_Hall_coefficient_1e-10_m3_C": 0.398}]}, "magnetoresistance": {"about": "The rise of the resistivity in a field, in % and to no finer than 0.001, for equal paths. It depends only on the field times the path. A mean is over fields and currents along x, y and z. These values have no lab check.", "transverse_mean": {"r²SCAN": {"100 T nm": 4.0, "1000 T nm": 87.0}, "PBEsol": {"100 T nm": 4.0, "1000 T nm": 92.0}, "LAK": {"100 T nm": 3.1, "1000 T nm": 74.0}, "HSE06": {"100 T nm": 2.9, "1000 T nm": 73.0}, "r²SCAN with spin–orbit coupling": {"100 T nm": 3.7, "1000 T nm": 85.0}}, "longitudinal_mean": {"r²SCAN": {"100 T nm": 0.93, "1000 T nm": 14.0}, "PBEsol": {"100 T nm": 1.1, "1000 T nm": 15.0}, "LAK": {"100 T nm": 0.71, "1000 T nm": 14.0}, "HSE06": {"100 T nm": 0.67, "1000 T nm": 13.0}, "r²SCAN with spin–orbit coupling": {"100 T nm": 0.8, "1000 T nm": 14.0}}, "in_r²SCAN_at_100_T_nm": {"field along x": {"current along x": 0.67, "current along y": 2.1, "current along z": 8.2}, "field along y": {"current along x": 2.1, "current along y": 0.67, "current along z": 8.2}, "field along z": {"current along x": 1.6, "current along y": 1.6, "current along z": 1.4}}}, "Fermi_surface": {"r²SCAN": {"rho_lambda_1e-16_ohm_m2": {"along a": 27.6, "along c": 39.0, "mean": 30.6}, "mean_speed_1e5_m_s": 5.78, "ballistic_conductance_1e15_S_m2": {"(001)": 0.196, "(100)": 0.263, "(110)": 0.256, "(101)": 0.264, "(111)": 0.256}}, "PBEsol": {"rho_lambda_1e-16_ohm_m2": {"along a": 25.2, "along c": 33.9, "mean": 27.5}, "mean_speed_1e5_m_s": 5.87, "ballistic_conductance_1e15_S_m2": {"(001)": 0.219, "(100)": 0.287, "(110)": 0.282, "(101)": 0.289, "(111)": 0.283}}, "LAK": {"rho_lambda_1e-16_ohm_m2": {"along a": 30.5, "along c": 42.9, "mean": 33.7}, "mean_speed_1e5_m_s": 5.7, "ballistic_conductance_1e15_S_m2": {"(001)": 0.18, "(100)": 0.241, "(110)": 0.231, "(101)": 0.241, "(111)": 0.231}}, "HSE06": {"rho_lambda_1e-16_ohm_m2": {"along a": 30.9, "along c": 44.8, "mean": 34.5}, "mean_speed_1e5_m_s": 6.73, "ballistic_conductance_1e15_S_m2": {"(001)": 0.173, "(100)": 0.235, "(110)": 0.226, "(101)": 0.236, "(111)": 0.226}}, "r²SCAN with spin–orbit coupling": {"rho_lambda_1e-16_ohm_m2": {"along a": 27.8, "along c": 39.9, "mean": 30.9}, "mean_speed_1e5_m_s": 5.75, "ballistic_conductance_1e15_S_m2": {"(001)": 0.192, "(100)": 0.262, "(110)": 0.253, "(101)": 0.262, "(111)": 0.253}}}, "at_0_K": {"Hall_coefficient_1e-10_m3_C": {"r²SCAN": {"equal_mean_free_paths": {"field along a": 18.6, "field along c": 3.36, "mean": 13.5}, "equal_relaxation_times": {"field along a": 10.4, "field along c": 2.43, "mean": 7.73}}}, "largest_change_of_a_component_with_finer_meshes_and_sheets_in_r²SCAN": {"equal_mean_free_paths": {"1e-10_m3_C": 0.052, "percent_of_the_largest_component": 0.3}, "equal_relaxation_times": {"1e-10_m3_C": 0.027, "percent_of_the_largest_component": 0.3}}}, "copper_calculated_likewise": {"Hall_coefficient_at_295_K_1e-10_m3_C": {"with_the_phonons'_scattering": {"r²SCAN": -0.399, "PBEsol": -0.389, "RPBE": -0.477}, "equal_mean_free_paths": {"r²SCAN": -0.357, "PBEsol": -0.358, "LAK": -0.35, "HSE06": -0.375}, "equal_relaxation_times": {"r²SCAN": -0.452, "PBEsol": -0.453, "LAK": -0.444, "HSE06": -0.472}}, "transverse_magnetoresistance_at_100_T_nm_percent": {"r²SCAN": 0.027, "PBEsol": 0.027, "LAK": 0.027, "HSE06": 0.028}}, "structure_in_r²SCAN": {"conventional_cell": {"lengths_A": [4.091, 4.091, 24.5453], "angles_deg": [90.0, 90.0, 90.0]}, "primitive_vectors_A": [[-2.0455, 2.0455, 12.2726], [2.0455, -2.0455, 12.2726], [2.0455, 2.0455, -12.2726]], "fractional_sites": [["Sr", 0.1488, 0.1488, 0.0], ["Sr", 0.8512, 0.8512, 0.0], ["Cu", 0.75, 0.25, 0.5], ["Cu", 0.25, 0.75, 0.5], ["Cu", 0.5519, 0.0519, 0.5], ["Cu", 0.0519, 0.5519, 0.5], ["Cu", 0.4481, 0.9481, 0.5], ["Cu", 0.9481, 0.4481, 0.5], ["P", 0.0, 0.0, 0.0], ["P", 0.3016, 0.3016, 0.0], ["P", 0.6984, 0.6984, 0.0], ["P", 0.3966, 0.3966, 0.0], ["P", 0.6034, 0.6034, 0.0]]}, "notes_on_the_results": {"doubts": ["In HSE06 the program warned of a possible lower state, with a gap or unpaired spins, though true metals can get that warning too. None was searched for."]}, "run_times": ["relaxation of the crystal in our DFT code, with no result as it ran out of memory: 1,083 s on 32 vCPUs (AMD EPYC).", "relaxation of the crystal in our DFT code, with no result as it ran out of memory: 760 s on 60 vCPUs (Intel Xeon).", "r²SCAN relaxation of the crystal, with a search for lower electronic states, in our DFT code (13 atoms): 77 s on 32 vCPUs (AMD EPYC).", "r²SCAN Fermi sheets at 295 K, with their orbits in a magnetic field, in our DFT code, in which at least one calculation stopped for want of memory: 319 s on 16 vCPUs (Intel Xeon).", "r²SCAN Fermi sheets at 295 K, with their orbits in a magnetic field, in our DFT code (13 atoms): 198 s on 16 vCPUs (AMD EPYC 9755).", "r²SCAN Fermi sheets at 0 K, with their orbits in a magnetic field, in our DFT code, 2 runs (13 atoms): 109 to 173 s each on 16 vCPUs (AMD EPYC, Intel Xeon).", "PBEsol Fermi sheets at 295 K, with their orbits in a magnetic field, in our DFT code, in which at least one calculation stopped for want of memory: 240 s on 16 vCPUs (Intel Xeon).", "PBEsol Fermi sheets at 295 K, with their orbits in a magnetic field, in our DFT code (13 atoms): 280 s on 16 vCPUs (Intel Xeon).", "LAK Fermi sheets at 295 K, with their orbits in a magnetic field, in our DFT code (13 atoms): 403 s on 16 vCPUs (Intel Xeon).", "HSE06 Fermi sheets at 295 K, with their orbits in a magnetic field, in our DFT code (13 atoms): 860 s on 16 vCPUs (Intel Xeon).", "r²SCAN with spin–orbit coupling Fermi sheets at 295 K, with their orbits in a magnetic field, in our DFT code, in which at least one calculation stopped for want of memory: 772 s on 16 vCPUs (Intel Xeon).", "r²SCAN with spin–orbit coupling Fermi sheets at 295 K, with their orbits in a magnetic field, in our DFT code (13 atoms): 353 s on 16 vCPUs (Intel Xeon).", "r²SCAN Fermi sheets at 295 K, for the sum over their triangles, in our DFT code (13 atoms): 154 s on 16 vCPUs (Intel Xeon).", "PBEsol Fermi sheets at 295 K, for the sum over their triangles, in our DFT code (13 atoms): 78 s on 16 vCPUs (Intel Xeon).", "r²SCAN with spin–orbit coupling Fermi sheets at 295 K, for the sum over their triangles, in our DFT code (13 atoms): 243 s on 16 vCPUs (AMD EPYC)."]}